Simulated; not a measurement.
{"material": "Pd₃Sn with Ni on 5 of 15 Pd sites", "family": "alloyed compounds of solder joints and wire bonds", "design": {"compound": "Pd3Sn", "pad_additive": "Ni", "pad_percent": 30, "solder_additive": "none", "solder_percent": 50}, "formula": "Pd2NiSn", "started_from": "a measured structure of the plain compound (Shelton et al., The Canadian Mineralogist 19, 599, 1981; Crystallography Open Database 9004160)", "space_group_of_that_start": "Pm-3m", "method": "r²SCAN, at 0 K, with the cell and atoms relaxed and without spin–orbit coupling", "check_against_measurements": {"summary": "For plain compounds the change of volume passed its check against diffraction, where differences between two missed by 1.6 percentage points (root mean square, 106 crystals), or 2.1 for those of Fe and Co (19). So did an additive's effect on it in alloys without Fe or Co, missing by 0.8 in 10 series. The heat was compared with calorimetry on 52 crystals, and on 11 additions, whose effects it missed by 3.7 kJ for each mole of atoms, against a bar of 2.5, and the energy above rivals is unchecked.", "properties": {"change of volume": {"bar": "missed, with an error in an additive's effect of 1.01 percentage points in alloys with Fe or Co, the only ones that missed, against a bar of 1 and 1.7 for predicting no change", "least_change_taken_as_resolved": "2.2 percentage points"}, "heat of reaction": {"bar": "missed, with an error in a change of 11 kJ for each mole of atoms, against a bar of 8 and 27 for predicting no change", "least_change_taken_as_resolved": "11.1 kJ/mol of atoms"}}}, "warnings": "The compound is in the lowest of the ordered structures that were tried, which isn't always the one that is known, and it may form only when hot or under pressure. Most measured compounds of Cu, Ni, Fe and Co give out more heat than is calculated, so a positive heat needn't mean that one doesn't form. The rivals are the elements and a list of binary compounds, calculated in the same way, with no solid solutions or ternary compounds. Phonons aren't tested.", "volume_change_on_forming_from_the_solid_elements_percent": -11.95, "heat_of_formation_kJ_per_mole_of_atoms": -36.06, "energy_above_its_rivals_kJ_per_mole_of_atoms": 5.79, "rivals_lowest_mixture_by_shares_of_the_atoms": {"Ni": 0.25, "Pd2Sn": 0.75}, "largest_move_of_an_atom_on_relaxing_angstrom": 0.14, "largest_strain_of_the_cells_shape_percent": 0.7, "passes_the_test_of_stability": false, "test_of_stability": "On relaxing, no atom moves by over 0.6 Å and the cell's shape strains by at most 12%. The crystal also lies at most 5 kJ for each mole of atoms above its rivals, or, if the compound without additives already lies above its own rivals, at most 5 kJ more than that.", "volume_cubic_angstrom_per_atom": 14.952, "density_g_per_cm3": 10.835, "structure_before_relaxing": {"cell_angstrom": [[5.5344, 0.0, 0.0], [0.0, 6.7782, 0.0], [-2.7672, -2.2594, 7.9882]], "symbols": ["Ni", "Ni", "Pd", "Sn", "Pd", "Pd", "Pd", "Sn", "Ni", "Pd", "Ni", "Sn", "Pd", "Pd", "Pd", "Sn", "Pd", "Pd", "Ni", "Sn"], "fractional_positions": [[0.1, 0.9, 0.7], [0.2, 0.3, 0.9], [0.5, 0.0, 0.0], [0.0, 0.0, 0.0], [0.9, 0.1, 0.3], [0.0, 0.5, 0.5], [0.3, 0.2, 0.6], [0.8, 0.2, 0.6], [0.7, 0.3, 0.9], [0.8, 0.7, 0.1], [0.1, 0.4, 0.2], [0.6, 0.4, 0.2], [0.5, 0.5, 0.5], [0.6, 0.9, 0.7], [0.9, 0.6, 0.8], [0.4, 0.6, 0.8], [0.3, 0.7, 0.1], [0.4, 0.1, 0.3], [0.7, 0.8, 0.4], [0.2, 0.8, 0.4]]}, "structure_after_relaxing": {"cell_angstrom": [[5.5549, 0.0022, -0.0001], [0.0027, 6.7774, 0.0281], [-2.7785, -2.2272, 7.934]], "symbols": ["Ni", "Ni", "Pd", "Sn", "Pd", "Pd", "Pd", "Sn", "Ni", "Pd", "Ni", "Sn", "Pd", "Pd", "Pd", "Sn", "Pd", "Pd", "Ni", "Sn"], "fractional_positions": [[0.09582, 0.90053, 0.69814], [0.19177, 0.29835, 0.90382], [0.48817, 0.00463, -0.01043], [0.00017, 0.00888, -0.00352], [0.90068, 0.10214, 0.29973], [-0.0026, 0.50911, 0.49306], [0.30422, 0.20545, 0.61722], [0.80694, 0.19639, 0.60637], [0.70882, 0.30227, 0.90515], [0.80117, 0.69444, 0.1035], [0.09272, 0.39118, 0.18738], [0.59661, 0.39623, 0.19165], [0.49493, 0.50158, 0.48767], [0.60639, 0.89888, 0.69732], [0.90372, 0.59266, 0.80045], [0.39892, 0.59826, 0.80193], [0.3025, 0.6918, 0.10727], [0.40217, 0.09725, 0.30339], [0.70975, 0.80662, 0.40595], [0.19713, 0.80337, 0.40394]]}, "additives_sites": "One ordered arrangement, the lowest that the learned potential PET-MAD found on relaxing candidates. It also gave the starting volume.", "moments_from_a_parallel_start_bohr_magnetons": [0.08, 0.11, 0.0, -0.01, 0.0, 0.01, 0.0, -0.01, 0.08, 0.0, 0.19, -0.01, 0.0, 0.0, 0.0, -0.01, 0.01, 0.0, 0.17, -0.01], "unused_percentage": "Where the design's additive is \"none\", nothing is added, and the percentage beside it has no effect.", "run_times": ["search of arrangements with the learned potential PET-MAD (20 atoms): 62 s on 16 vCPUs (AMD EPYC).", "r²SCAN relaxation of the cell (20 atoms): 2,452 s on 16 vCPUs (AMD EPYC).", "r²SCAN relaxation of the cell (20 atoms): 1,701 s on 60 vCPUs (AMD EPYC)."]}